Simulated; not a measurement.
{"property": "migration barrier of a dopant or an impurity", "host": "Ti", "host_structure": "hcp", "guest": "Mn", "defect": "Mn on a site of Ti, paired with a vacancy of Ti", "definition": "The highest point of the lowest path that was found on which the guest can travel without end in at least one direction, counted from the defect's lowest form (a form is a relaxed local minimum). As for diffusion in equilibrium, the path needn't pass through that form, though a guest that starts there has to get out of it first. Only paths on which the vacancy stays within 4.2 Å of the guest's site count, so the path has any way that the vacancy needs round the guest as well as their exchange. It leaves out the energy to form the vacancy.", "method": "Plane-wave PAW DFT in our DFT code, on the host's r²SCAN lattice, with the supercell fixed and all atoms free. Forms were relaxed from many starts and joined by climbing-image elastic bands, in r²SCAN at 420 eV, in 96 sites with 2×2×2 k-points. In all it took 9 relaxations and 12 bands in r²SCAN. r²SCAN's barrier is from single points on the deciding structures, at 520 eV with 4×4×3 k-points. The moments were free, from one start in which none was reversed. There is no zero-point, thermal, spin–orbit or added dispersion term.", "known_errors": "r²SCAN missed 10 measured activation energies of solutes in Cu and Al by 0.23 eV on average (at worst 0.56 too low). No other host was checked. The search can miss a lower form or path. A second one, with other random starts and twice the effort, moved 3 of 97 barriers by over 0.1 eV. VASP, on the same structures, came within 0.02 eV of 18 r²SCAN barriers of closed-shell defects in hosts with a gap, on average, and 0.11 at worst.", "migration_barrier_eV": {"r2SCAN": 0.84}, "r2SCAN_barrier_is_for_travel": "within the (0 0 1) plane", "highest_hop_in_which_the_guest_moves": {"top_over_the_lowest_form_eV": {"r2SCAN": 0.84}, "top_over_its_own_lower_end_in_r2SCAN_as_relaxed_eV": 0.74}, "diffusion_by_thermal_vacancies": {"about": "The activation energy is the formation energy, less the binding (positive if they attract), plus the migration barrier, all in r²SCAN.", "r2SCAN_vacancy_formation_eV": 2.34, "r2SCAN_binding_of_the_lowest_pair_eV": 0.1, "r2SCAN_activation_energy_eV": 3.09}, "directions": {"about": "These are r²SCAN's as relaxed, and those by extent count from form A. Directions and planes are in the conventional cell, and stand for their equivalents, which together may span more dimensions than one path does. All but the lowest had a lighter search, and so are upper bounds.", "r2SCAN_barriers_by_extent_of_travel_eV": {"within the (0 0 1) plane": 0.82, "in all three dimensions": 0.94}}, "path": {"about": "Structures and energies here are r²SCAN's as relaxed, before the final single points, and energies count from form A. A letter stands for all of a form's copies by symmetry, and a hop may be taken either way. Up to five of the lowest forms are listed, with those on the path. Other atoms than those named may lie well off their sites.", "forms": {"A": {"r2SCAN_energy_eV": 0.0, "is": "Mn on a site of Ti, with a site of Ti empty 2.9 Å from its own. Nearest to the guest are 11 Ti at 2.81 to 2.94 Å."}, "B": {"r2SCAN_energy_eV": 0.08, "is": "Mn on a site of Ti, with a site of Ti empty 2.9 Å from its own. Nearest to the guest are 11 Ti at 2.82 to 2.99 Å."}, "C": {"r2SCAN_energy_eV": 0.08, "is": "Mn on a site of Ti, with a site of Ti empty 4.1 Å from its own. Nearest to the guest are 12 Ti at 2.81 to 2.95 Å."}}, "hops": [{"hop": 1, "between": ["A", "B"], "largest_moves": "Ti by 2.8 Å", "r2SCAN_energies_along_it_eV": [0.0, 0.11, 0.28, 0.45, 0.44, 0.3, 0.15, 0.08]}, {"hop": 2, "between": ["B", "B"], "largest_moves": "Mn by 2.9 Å", "r2SCAN_energies_along_it_eV": [0.08, 0.18, 0.45, 0.72, 0.82, 0.72, 0.45, 0.17, 0.08], "is_the_highest": true}, {"hop": 3, "between": ["A", "A"], "largest_moves": "Ti by 2.8 Å", "r2SCAN_energies_along_it_eV": [0.0, 0.21, 0.37, 0.37, 0.38, 0.34, 0.1, 0.0]}], "a_sequence_of_hops_that_repeats": [1, 2, 1, 3], "at_the_highest_saddle": "Nearest to the guest are 1 Ti at 2.48 Å and 7 Ti at 2.76 to 3.03 Å."}, "r2SCAN_as_relaxed_by_sites_in_the_supercell_eV": {"96": 0.81}, "structures": {"about": "The cells are the host's r²SCAN ones. The atoms are those within 4.5 Å of the guest, in Å from it, as r²SCAN relaxed them. The saddle needn't lie beside the lowest form.", "space_group": "P6_3/mmc (194)", "conventional_cell_ang": [[2.935, 0.0, 0.0], [-1.468, 2.542, 0.0], [0.0, 0.0, 4.639]], "supercell_ang": [[11.742, 0.0, 0.0], [-5.871, 10.168, 0.0], [0.0, 0.0, 13.918]], "lowest_form": ["Mn 0.00 0.00 0.00", "Ti -1.40 -0.88 2.28", "Ti 0.06 1.65 2.28", "Ti 1.47 -0.85 -2.27", "Ti -0.01 1.68 -2.30", "Ti -1.46 -0.83 -2.30", "Ti 2.88 0.03 0.06", "Ti 1.41 -2.51 0.06", "Ti -2.93 0.03 0.01", "Ti -1.49 2.52 0.01", "Ti -1.46 -2.56 -0.03", "Ti 1.49 2.54 -0.03", "Ti -2.94 1.70 2.33", "Ti -0.05 -3.41 2.32", "Ti 2.92 1.75 2.32", "Ti 2.95 1.68 -2.34", "Ti 0.02 -3.40 -2.34", "Ti -2.96 1.71 -2.33"], "highest_saddle": ["Mn 0.00 0.00 0.00", "Ti -2.15 -1.24 0.00", "Ti 1.14 0.65 -2.43", "Ti 1.14 0.65 2.43", "Ti 2.47 1.42 0.00", "Ti -1.87 0.56 -2.31", "Ti -1.88 0.56 2.31", "Ti -0.45 -1.91 -2.31", "Ti -0.45 -1.91 2.31", "Ti -3.27 1.49 0.00", "Ti -0.34 -3.58 0.00", "Ti -0.44 3.03 -2.20", "Ti -0.44 3.03 2.20", "Ti 2.41 -1.90 -2.20", "Ti 2.41 -1.91 2.20", "Ti 1.08 3.92 0.00", "Ti 3.94 -1.03 0.00", "Ti -1.94 3.98 0.00", "Ti 2.48 -3.68 0.00"]}, "warnings_in_any_run_including_those_set_aside": {"cutoff_below_recommended": "The cutoff of 420 eV is below the recommended 500 eV.", "changed_spin": "The magnetic moment of an atom or the cell changed by 0.3 Bohr magnetons between two SCF runs.", "neb_electronic_states": "The barrier may be based on energies from two different electronic states."}, "run_times": ["a stretch of the search, which is many r²SCAN relaxations and elastic bands, in our DFT code, 4 runs (95 atoms): 5,538 to 7,536 s each on 32 vCPUs (AMD EPYC).", "r²SCAN single point, at the higher cutoff and on the finer mesh, in our DFT code, 4 runs (95 atoms): 753 to 1,075 s each on 16 vCPUs (AMD EPYC).", "r²SCAN single point, at the higher cutoff and on the finer mesh, in our DFT code, 4 runs (95 atoms): 644 to 887 s each on 32 vCPUs (AMD EPYC).", "r²SCAN relaxation and single point of a cell without the pair, in our DFT code, 3 runs (95 to 96 atoms): 350 to 1,128 s each on 16 vCPUs (AMD EPYC).", "r²SCAN relaxation and single point of a cell without the pair, in our DFT code (96 atoms): 660 s on 32 vCPUs (AMD EPYC)."]}